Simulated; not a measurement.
{"series": "Monolayers with CN on the site of an anion", "what_changes": "the host", "about": "These values are gathered from the members' own records, and the series may have further members that aren't given here. A pair of members is compared in the methods that have both. The methods disagree on it if two put it in opposite orders, each by more than any stated margin, and it's otherwise too close to tell if one is within that margin. Signs are counted likewise. A percentage is null where the mean size is within the margin. Agreement between methods doesn't show that they're right.", "quantities": [{"quantity": "the neutral defect's formation energy, with every element from its own phase, in eV", "methods_and_checks": ["Plane-wave DFT, of single defects or pairs in free-standing monolayers, in cells of 72 to 252 sites at Γ, with no spin–orbit coupling. Each charge's lowest shape and spin was searched for, and charged cells are corrected to a lone defect. HSE06, r²SCAN+rVV10 and rev-vdW-DF2 are relaxed on their own lattices. The screened hybrid, whose exact exchange follows the sheet's screening, is a single point on HSE06's structure. X_Y is X on a site of Y, v a vacancy, ad an adatom and i an interstitial. The levels missed their lab check, by about 15% of the gap against 12 that were measured on substrates, and ordered those no better than chance. HSE06's type of doping was right in 24 of 26 cases. No formation energy was checked against a measurement."], "members": [{"member": "CN_S in MoS₂", "HSE06": 3.94, "r²SCAN+rVV10": 3.65, "rev-vdW-DF2": 3.58}, {"member": "CN_S in WS₂", "HSE06": 4.07, "r²SCAN+rVV10": 3.77, "rev-vdW-DF2": 3.68}, {"member": "CN_Se in WSe₂", "HSE06": 3.59, "r²SCAN+rVV10": 3.22, "rev-vdW-DF2": 3.08}, {"member": "CN_Se in MoSe₂", "HSE06": 3.56, "r²SCAN+rVV10": 3.22, "rev-vdW-DF2": 3.08}, {"member": "CN_Te in MoTe₂", "HSE06": 2.66, "r²SCAN+rVV10": 2.33, "rev-vdW-DF2": 2.26}, {"member": "CN_Se in InSe", "HSE06": 3.81, "r²SCAN+rVV10": 3.56, "rev-vdW-DF2": 3.3}, {"member": "CN_S in HfS₂", "note": "The defect overlaps its images, so this value depends on the cell's size. In r²SCAN+rVV10 it moves by +0.15 eV from Γ to the zone's boundary. In r²SCAN+rVV10 and rev-vdW-DF2 a carrier spreads over the cell, unlike in HSE06.", "HSE06": 3.56, "r²SCAN+rVV10": 3.27, "rev-vdW-DF2": 2.99}, {"member": "CN_S in ZrS₂", "note": "A carrier spreads over the cell, so this value depends on the cell's size. In r²SCAN+rVV10 it moves by +0.10 eV from Γ to the zone's boundary.", "HSE06": 3.33, "r²SCAN+rVV10": 3.01, "rev-vdW-DF2": 2.75}, {"member": "CN_Se in HfSe₂", "note": "In r²SCAN+rVV10 and rev-vdW-DF2 a carrier spreads over the cell, unlike in HSE06.", "HSE06": 3.1, "r²SCAN+rVV10": 2.75, "rev-vdW-DF2": 2.41}, {"member": "CN_Se in PtSe₂", "HSE06": 3.13, "r²SCAN+rVV10": 2.92, "rev-vdW-DF2": 2.82}, {"member": "CN_S in PtS₂", "HSE06": 3.33, "r²SCAN+rVV10": 3.16, "rev-vdW-DF2": 3.11}, {"member": "CN_S in SnS₂", "HSE06": 3.51, "r²SCAN+rVV10": 3.26, "rev-vdW-DF2": 2.92}, {"member": "CN_Se in SnSe₂", "note": "A carrier spreads over the cell, so this value depends on the cell's size. In r²SCAN+rVV10 it moves by +0.18 eV from Γ to the zone's boundary.", "HSE06": 2.89, "r²SCAN+rVV10": 2.62, "rev-vdW-DF2": 2.22}, {"member": "CN_Se in GaSe", "HSE06": 3.58, "r²SCAN+rVV10": 3.3, "rev-vdW-DF2": 3.11}], "agreement": {"margin": 0.1, "all methods": {"on_each_member's_sign": {"agree": 14, "disagree": 0}, "on_each_pair's_order": {"agree": 69, "disagree": 2, "too_close_to_tell": 20}}, "r²SCAN+rVV10 against HSE06": {"on_each_member's_sign": {"agree": 14, "disagree": 0}, "on_each_pair's_order": {"agree": 74, "disagree": 0, "too_close_to_tell": 17}, "mean_difference": -0.287, "mean_absolute_difference_as_percent_of_the_mean_size": 8.4, "mean_absolute_difference_in_changes_between_members_as_percent_of_their_mean_size": 14.0}, "rev-vdW-DF2 against HSE06": {"on_each_member's_sign": {"agree": 14, "disagree": 0}, "on_each_pair's_order": {"agree": 70, "disagree": 2, "too_close_to_tell": 19}, "mean_difference": -0.482, "mean_absolute_difference_as_percent_of_the_mean_size": 14.0, "mean_absolute_difference_in_changes_between_members_as_percent_of_their_mean_size": 34.9}}}, {"quantity": "the (+1/0) level, in eV above the middle of each method's own gap", "methods_and_checks": ["Plane-wave DFT, of single defects or pairs in free-standing monolayers, in cells of 72 to 252 sites at Γ, with no spin–orbit coupling. Each charge's lowest shape and spin was searched for, and charged cells are corrected to a lone defect. HSE06, r²SCAN+rVV10 and rev-vdW-DF2 are relaxed on their own lattices. The screened hybrid, whose exact exchange follows the sheet's screening, is a single point on HSE06's structure. X_Y is X on a site of Y, v a vacancy, ad an adatom and i an interstitial. The levels missed their lab check, by about 15% of the gap against 12 that were measured on substrates, and ordered those no better than chance. HSE06's type of doping was right in 24 of 26 cases. No formation energy was checked against a measurement."], "members": [{"member": "CN_S in MoS₂", "note": "HSE06's gap is 2.22 eV.", "HSE06": -0.22, "screened hybrid": -0.27, "r²SCAN+rVV10": -0.25, "rev-vdW-DF2": -0.25}, {"member": "CN_S in WS₂", "note": "HSE06's gap is 2.36 eV.", "HSE06": -0.42, "screened hybrid": -0.46, "r²SCAN+rVV10": -0.44, "rev-vdW-DF2": -0.43}, {"member": "CN_Se in WSe₂", "note": "HSE06's gap is 2.08 eV.", "HSE06": -0.24, "screened hybrid": -0.27, "r²SCAN+rVV10": -0.24, "rev-vdW-DF2": -0.22}, {"member": "CN_Se in MoSe₂", "note": "HSE06's gap is 1.98 eV.", "HSE06": -0.08, "screened hybrid": -0.12, "r²SCAN+rVV10": -0.08, "rev-vdW-DF2": -0.08}, {"member": "CN_Te in MoTe₂", "note": "HSE06's gap is 1.57 eV.", "HSE06": 0.01, "screened hybrid": 0.11, "r²SCAN+rVV10": 0.09, "rev-vdW-DF2": 0.14}, {"member": "CN_Se in InSe", "note": "HSE06's gap is 2.27 eV.", "HSE06": 0.49, "screened hybrid": 0.44, "r²SCAN+rVV10": 0.33, "rev-vdW-DF2": 0.44}, {"member": "CN_S in HfS₂", "note": "HSE06's gap is 2.18 eV. In r²SCAN+rVV10, rev-vdW-DF2 and r²SCAN+rVV10 with spin–orbit coupling a carrier spreads over the cell, unlike in HSE06.", "HSE06": 0.76, "screened hybrid": 0.71, "r²SCAN+rVV10": 0.56, "rev-vdW-DF2": 0.38}, {"member": "CN_S in ZrS₂", "note": "HSE06's gap is 2.05 eV. A carrier spreads over the cell, so this is a shallow, band-like level whose depth is mostly set by the cell's size, above all in the screened hybrid. In r²SCAN+rVV10 it moves by +0.06 eV from Γ to the zone's boundary. In the screened hybrid the charge 0 is never the lowest (negative U).", "HSE06": 0.79, "screened hybrid": 0.78, "r²SCAN+rVV10": 0.56, "rev-vdW-DF2": 0.37}, {"member": "CN_Se in HfSe₂", "note": "HSE06's gap is 1.36 eV. In r²SCAN+rVV10, rev-vdW-DF2 and r²SCAN+rVV10 with spin–orbit coupling a carrier spreads over the cell, unlike in HSE06. In HSE06 the charge 0 is never the lowest (negative U).", "HSE06": 0.41, "screened hybrid": 0.35, "r²SCAN+rVV10": 0.26, "rev-vdW-DF2": 0.09}, {"member": "CN_Se in PtSe₂", "note": "HSE06's gap is 1.98 eV.", "HSE06": -0.31, "screened hybrid": -0.24, "r²SCAN+rVV10": -0.24, "rev-vdW-DF2": -0.19}, {"member": "CN_S in PtS₂", "note": "HSE06's gap is 2.69 eV.", "HSE06": -0.27, "screened hybrid": -0.27, "r²SCAN+rVV10": -0.25, "rev-vdW-DF2": -0.22}, {"member": "CN_S in SnS₂", "note": "HSE06's gap is 2.52 eV.", "HSE06": 0.74, "screened hybrid": 0.71, "r²SCAN+rVV10": 0.52, "rev-vdW-DF2": 0.38}, {"member": "CN_Se in SnSe₂", "note": "HSE06's gap is 1.52 eV. A carrier spreads over the cell, so this is a shallow, band-like level whose depth is mostly set by the cell's size, above all in the screened hybrid. In r²SCAN+rVV10 it moves by +0.14 eV from Γ to the zone's boundary.", "HSE06": 0.4, "screened hybrid": 0.43, "r²SCAN+rVV10": 0.22, "rev-vdW-DF2": 0.03}, {"member": "CN_Se in GaSe", "note": "HSE06's gap is 2.85 eV. At the charge +1, r²SCAN+rVV10 has another shape or spin than HSE06, and rev-vdW-DF2 starts from that.", "HSE06": -0.19, "screened hybrid": -0.29, "r²SCAN+rVV10": -0.4, "rev-vdW-DF2": -0.11}], "agreement": {"margin": 0.1, "all methods": {"on_each_member's_sign": {"agree": 10, "disagree": 0, "too_close_to_tell": 4}, "on_each_pair's_order": {"agree": 67, "disagree": 5, "too_close_to_tell": 19}}, "screened hybrid against HSE06": {"on_each_member's_sign": {"agree": 12, "disagree": 0, "too_close_to_tell": 2}, "on_each_pair's_order": {"agree": 74, "disagree": 0, "too_close_to_tell": 17}, "mean_difference": -0.0186, "mean_absolute_difference_as_percent_of_the_mean_size": 12.4, "mean_absolute_difference_in_changes_between_members_as_percent_of_their_mean_size": 11.4}, "r²SCAN+rVV10 against HSE06": {"on_each_member's_sign": {"agree": 12, "disagree": 0, "too_close_to_tell": 2}, "on_each_pair's_order": {"agree": 73, "disagree": 1, "too_close_to_tell": 17}, "mean_difference": -0.0879, "mean_absolute_difference_as_percent_of_the_mean_size": 29.5, "mean_absolute_difference_in_changes_between_members_as_percent_of_their_mean_size": 26.0}, "rev-vdW-DF2 against HSE06": {"on_each_member's_sign": {"agree": 10, "disagree": 0, "too_close_to_tell": 4}, "on_each_pair's_order": {"agree": 68, "disagree": 1, "too_close_to_tell": 22}, "mean_difference": -0.11, "mean_absolute_difference_as_percent_of_the_mean_size": 43.9, "mean_absolute_difference_in_changes_between_members_as_percent_of_their_mean_size": 45.9}}}, {"quantity": "the (0/-1) level, in eV above the middle of each method's own gap", "methods_and_checks": ["Plane-wave DFT, of single defects or pairs in free-standing monolayers, in cells of 72 to 252 sites at Γ, with no spin–orbit coupling. Each charge's lowest shape and spin was searched for, and charged cells are corrected to a lone defect. HSE06, r²SCAN+rVV10 and rev-vdW-DF2 are relaxed on their own lattices. The screened hybrid, whose exact exchange follows the sheet's screening, is a single point on HSE06's structure. X_Y is X on a site of Y, v a vacancy, ad an adatom and i an interstitial. The levels missed their lab check, by about 15% of the gap against 12 that were measured on substrates, and ordered those no better than chance. HSE06's type of doping was right in 24 of 26 cases. No formation energy was checked against a measurement."], "members": [{"member": "CN_S in MoS₂", "note": "HSE06's gap is 2.22 eV.", "HSE06": 0.71, "screened hybrid": 0.69, "r²SCAN+rVV10": 0.7, "rev-vdW-DF2": 0.75}, {"member": "CN_S in WS₂", "note": "HSE06's gap is 2.36 eV.", "HSE06": 0.72, "screened hybrid": 0.67, "r²SCAN+rVV10": 0.68, "rev-vdW-DF2": 0.72}, {"member": "CN_Se in WSe₂", "note": "HSE06's gap is 2.08 eV.", "HSE06": 0.71, "screened hybrid": 0.65, "r²SCAN+rVV10": 0.68, "rev-vdW-DF2": 0.72}, {"member": "CN_Se in MoSe₂", "note": "HSE06's gap is 1.98 eV.", "HSE06": 0.65, "screened hybrid": 0.64, "r²SCAN+rVV10": 0.68, "rev-vdW-DF2": 0.73}, {"member": "CN_Te in MoTe₂", "note": "HSE06's gap is 1.57 eV.", "HSE06": 0.58, "screened hybrid": 0.63, "r²SCAN+rVV10": 0.54, "rev-vdW-DF2": 0.46}, {"member": "CN_Se in InSe", "note": "HSE06's gap is 2.27 eV.", "HSE06": 0.97, "screened hybrid": 1.08, "r²SCAN+rVV10": 0.89, "rev-vdW-DF2": 0.87}, {"member": "CN_S in HfS₂", "note": "HSE06's gap is 2.18 eV. In r²SCAN+rVV10, rev-vdW-DF2 and r²SCAN+rVV10 with spin–orbit coupling a carrier spreads over the cell, unlike in HSE06.", "HSE06": 0.8, "screened hybrid": 0.78, "r²SCAN+rVV10": 0.74, "rev-vdW-DF2": 0.71}, {"member": "CN_S in ZrS₂", "note": "HSE06's gap is 2.05 eV. A carrier spreads over the cell at one of the two charges, so this value depends on the cell's size. In r²SCAN+rVV10 it moves by -0.04 eV from Γ to the zone's boundary. In the screened hybrid the charge 0 is never the lowest (negative U).", "HSE06": 0.83, "screened hybrid": 0.74, "r²SCAN+rVV10": 0.85, "rev-vdW-DF2": 0.79}, {"member": "CN_Se in HfSe₂", "note": "HSE06's gap is 1.36 eV. In r²SCAN+rVV10, rev-vdW-DF2 and r²SCAN+rVV10 with spin–orbit coupling a carrier spreads over the cell, unlike in HSE06. In HSE06 the charge 0 is never the lowest (negative U).", "HSE06": 0.34, "screened hybrid": 0.31, "r²SCAN+rVV10": 0.31, "rev-vdW-DF2": 0.3}, {"member": "CN_Se in PtSe₂", "note": "HSE06's gap is 1.98 eV. The defect overlaps its images, so this value depends on the cell's size. In r²SCAN+rVV10 it moves by +0.14 eV from Γ to the zone's boundary. At the charge -1, r²SCAN+rVV10 has another shape or spin than HSE06, and rev-vdW-DF2 starts from that.", "HSE06": 0.81, "screened hybrid": 0.88, "r²SCAN+rVV10": 0.68, "rev-vdW-DF2": 0.59}, {"member": "CN_S in PtS₂", "note": "HSE06's gap is 2.69 eV.", "HSE06": 0.96, "screened hybrid": 0.85, "r²SCAN+rVV10": 0.72, "rev-vdW-DF2": 0.61}, {"member": "CN_S in SnS₂", "note": "HSE06's gap is 2.52 eV.", "HSE06": 1.19, "screened hybrid": 1.21, "r²SCAN+rVV10": 1.02, "rev-vdW-DF2": 0.84}, {"member": "CN_Se in SnSe₂", "note": "HSE06's gap is 1.52 eV. A carrier spreads over the cell at one of the two charges, so this value depends on the cell's size. In r²SCAN+rVV10 it moves by +0.26 eV from Γ to the zone's boundary. At the charge -1 the carrier is lower when spread over the cell in HSE06 and r²SCAN+rVV10, where a higher state that holds it is counted.", "HSE06": 1.02, "screened hybrid": 0.98, "r²SCAN+rVV10": 0.8}, {"member": "CN_Se in GaSe", "note": "HSE06's gap is 2.85 eV.", "HSE06": 0.97, "screened hybrid": 0.99, "r²SCAN+rVV10": 0.84, "rev-vdW-DF2": 0.89}], "agreement": {"margin": 0.1, "all methods": {"on_each_member's_sign": {"agree": 14, "disagree": 0}, "on_each_pair's_order": {"agree": 42, "disagree": 10, "too_close_to_tell": 39}}, "screened hybrid against HSE06": {"on_each_member's_sign": {"agree": 14, "disagree": 0}, "on_each_pair's_order": {"agree": 59, "disagree": 0, "too_close_to_tell": 32}, "mean_difference": -0.0114, "mean_absolute_difference_as_percent_of_the_mean_size": 6.2, "mean_absolute_difference_in_changes_between_members_as_percent_of_their_mean_size": 29.1}, "r²SCAN+rVV10 against HSE06": {"on_each_member's_sign": {"agree": 14, "disagree": 0}, "on_each_pair's_order": {"agree": 54, "disagree": 1, "too_close_to_tell": 36}, "mean_difference": -0.0807, "mean_absolute_difference_as_percent_of_the_mean_size": 10.9, "mean_absolute_difference_in_changes_between_members_as_percent_of_their_mean_size": 40.3}, "rev-vdW-DF2 against HSE06": {"on_each_member's_sign": {"agree": 13, "disagree": 0}, "on_each_pair's_order": {"agree": 40, "disagree": 6, "too_close_to_tell": 32}, "mean_difference": -0.0969, "mean_absolute_difference_as_percent_of_the_mean_size": 14.8, "mean_absolute_difference_in_changes_between_members_as_percent_of_their_mean_size": 63.5}}}]}